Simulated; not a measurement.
{"formula": "KPbAsF6", "space_group": "P3", "property": "relaxed structure and formation energy", "method": {"name": "r²SCAN+rVV10", "program": "dft", "known_error": "On layered crystals in our tests, it missed measured formation enthalpies by 0.08 eV per atom and volumes by 1.9% on average; but in 131 F-rich crystals, r²SCAN+rVV10, mostly without a U, made every volume smaller than the measured one, by 6% on average. Its competing phases and elements may have used any of our builds. Put on one zero, their energies agreed within 0.13 meV per atom in nine of ten, but about one magnetic run in fifty ended in another state."}, "notes": ["A learned potential took the relaxation's first steps, and DFT finished it. No distortion of lower symmetry was looked for, except any that an order of spins or orbitals brings, so the crystal may be unstable against one.", "The values with spin–orbit coupling rest on a further run, with no atom moved. All the others leave it out. In our tests on four compounds of Pb, formation energies lay 0.12 eV per atom below measured enthalpies on average without the coupling, and 0.03 below with it.", "The hull is built from a list of measured and predicted phases of these elements, in the same method. Most of those were relaxed by a learned potential and then loosely by DFT, which in a few left the potential's cell as it was.", "Without spin–orbit coupling, which lowers free atoms of Tl, Pb, Bi and Po, the cohesive energy is too high.", "A label such as F1 counts that element's sites, in the structure's order.", "The formation energy is relative to bcc K, fcc Pb, grey As and F₂ molecules.", "Our list of phases has no other structure of this formula, so none was compared.", "Without spin–orbit coupling, the gap in r²SCAN+rVV10 of a halide of Tl or Pb is typically about 10% too narrow.", "With spin–orbit coupling a gap in r²SCAN+rVV10 is usually too narrow, so it needn't be nearer the real one than the gap without."], "values": {"formation_energy_eV_per_atom": -2.55, "energy_above_hull_meV_per_atom": 52, "cohesive_energy_eV_per_atom": 3.93, "band_gap_eV": 4.99, "gap_is_direct": false, "least_direct_gap_eV": 5.67, "density_g_per_cm3": 5.21, "volume_Å3_per_atom": 15.41, "magnetic_order": "none", "formation_energy_with_spin_orbit_eV_per_atom": -2.51, "band_gap_with_spin_orbit_eV": 4.57, "least_direct_gap_with_spin_orbit_eV": 5.24, "dimensions_of_bonding": 3, "is_polar": true, "nearest_neighbours_Å": {"As–F": 1.81, "Pb–F": 2.32, "K–F": 2.56}, "neighbours": {"K": "6 F (3 at 2.56 and 3 at 2.70 Å)", "Pb": "9 F (3 at 2.32, 3 at 2.74 and 3 at 2.91 Å)", "As": "6 F (3 at 1.81 and 3 at 2.45 Å) [AsF₃ trigonal pyramid]", "F1": "2 Pb at 2.32 and 2.91 Å, 1 As at 2.45 Å and 1 K at 2.56 Å", "F2": "1 As at 1.81 Å, 1 K at 2.70 Å and 1 Pb at 2.74 Å"}, "shortest_distances_of_other_pairs_Å": {"K–K": 3.9, "Pb–Pb": 3.9, "K–Pb": 3.94}, "lowest_mixture_of_other_formulas": [{"formula": "KAsF4", "space_group": "P2_1/c", "share_of_atoms": 0.667, "formation_energy_eV_per_atom": -2.607, "structure_is_by_analogy": true}, {"formula": "PbF2", "space_group": "Pnma", "share_of_atoms": 0.333, "formation_energy_eV_per_atom": -2.591, "structure_is_from": "the Materials Project"}], "energy_above_that_mixture_meV_per_atom": 52}, "structure": {"cell": {"a": 6.408, "c": 3.899}, "sites": [["K", "1a", 0, 0, 0], ["Pb", "1b", "1/3", "2/3", 0.3508], ["As", "1c", "2/3", "1/3", 0.5963], ["F", "3d", 0.0657, 0.3978, 0.7495], ["F", "3d", 0.4213, 0.2909, 0.3214]], "relaxed_in": "r²SCAN+rVV10", "before_relaxation": {"source": "a calculated one from the Alexandria database", "space_group": "P3", "cell": {"a": 6.464, "c": 4.288}, "sites": [["K", "1a", 0, 0, 0], ["Pb", "1b", "1/3", "2/3", 0.4373], ["As", "1c", "2/3", "1/3", 0.6163], ["F", "3d", 0.0526, 0.4042, 0.7842], ["F", "3d", 0.4136, 0.2844, 0.3598]]}}, "notes_on_the_results": {"notes": ["Through its 9 F, Pb shares faces with 2 Pb, edges with 3 As, and corners with 3 As. Through its 6 F, As shares edges with 3 Pb, and corners with 3 Pb. That count leaves out K.", "The strongest bonds, judged by their lengths, form layers, but the longer bonds between those, of which the shortest is Pb–F at 2.74 Å, add up to enough for the network to count as three-dimensional. They wouldn't if all were about 0.1 Å longer, so calling it three-dimensional says little about how firmly the layers hold.", "No moments survive from a start with parallel spins.", "The band gap is indirect, from A to a point near k = (0.33, 0.33, 0.01). The least direct gap lies at a point near k = (0.25, 0.25, 0). Here k is in the reciprocal axes of the conventional cell."]}, "run_times": {"relaxation_and_ground_state": ["The learned potential PET-MAD, first guess at the structure, which DFT may not use (9 atoms): 20 s on 4 vCPUs (Intel Xeon).", "r²SCAN+rVV10 single point, 3 runs (9 atoms): from 10 s (36 k-points) to 27 s (288 k-points) on 4 vCPUs (Intel Xeon), summing to 51 s.", "r²SCAN+rVV10 relaxation (9 atoms, 72 k-points, 7 steps): 33 s on 4 vCPUs (Intel Xeon).", "r²SCAN+rVV10 single point with band energies, 2 runs (9 atoms, 72 k-points): 11 s (bands at 33 k-points) and 20 s (bands at 75 k-points) on 4 vCPUs (Intel Xeon).", "r²SCAN+rVV10+SOC single point with band energies, 2 runs (9 atoms, 36 k-points): 4 s (bands at 12 k-points) and 10 s (with a search for the band edges over many further k-points) on 16 vCPUs.", "Together these used 13 vCPU-minutes."]}}